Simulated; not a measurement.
{"material": "amorphous SiO₂/largely crystalline HfO₂ with an oxide layer of 50% Ag and 50% Ba", "family": "dipole layers between amorphous silica and largely crystalline hafnia", "design": {"dopant": "Ag", "codopant": "Ba", "share": 50}, "added_cations_1e14_per_cm2": {"Ag": 3.63, "Ba": 3.63}, "method": "Learned potentials made this structure. NEP89 quenched the two films, and PET-MAD relaxed them, and then, with every mass set to 25 u, melted the middle of the stack at 5000 K, held it at 3200 K for 4.5 ps, cooled it to 1400 K in 9 ps and then to 100 K, and relaxed it. r²SCAN at 500 eV (PAW, Γ point, dipole correction) then relaxed it for up to 12 steps, towards 0.12 eV/Å. Atoms tagged 0 stayed where the potentials put them, and those tagged 2 moved as one body. The undoped stacks' and crystalline oxides' values were calculated beforehand in the DFT code, with the same PAW files. A threshold shift is the vacuum step of a blank, which is the same stack with a layer of HfO₂, less this stack's.", "check_against_measurements": "This method missed its check: for six elements, differences between mean shifts were 0.32 V off, where 0.25 was allowed and predicting no change gives 0.44. That supports a large change's direction, and not its size. The other quantities are unchecked. No measured shift was compared for Ag. No measured shift was compared for Ba.", "limits": "There is no silicon channel, gate metal or fixed charge, and the layer was put at the interface by hand. The potentials have no explicit long-range electrostatics. PET-MAD's energies favour large dipoles more than r²SCAN's do, so it probably exaggerates differences between layers. The slab's free faces can set its gap. The melt's height is fixed by an assumed volume for each oxide, which the added thickness mostly repeats.", "note": "This is one small glass. Its step scatters from glass to glass by 0.6 to 1.2 V, depending on the layer, so only the mean of many is a prediction. A state's shares are as the DFT code divides it among the atoms, and another division would give other shares.", "zero_of_the_shifts": "The blank only adds HfO₂ to HfO₂, which should shift nothing, yet its vacuum step lies 0.26 ± 0.05 V from that of the stack with no layer, for an unknown cause. So the zero of these shifts is unsure by about that much, and those from the blank were mostly more negative than the measured ones.", "threshold_shift_of_all_cells_V": {"mean": -1.157, "standard_error": 0.089, "cells": 121, "mean_from_the_stack_with_no_layer": -0.899}, "r2SCAN": {"vacuum_step_hafnia_less_silica_eV": -0.184, "slab_gap_eV": 2.662, "highest_filled_state_shares": {"Si": 0.02, "O": 0.39, "Hf": 0.02, "Ba": 0.0, "Ag": 0.57}, "lowest_empty_state_shares": {"Si": 0.02, "O": 0.45, "Hf": 0.06, "Ba": 0.05, "Ag": 0.42}, "threshold_shift_V": -1.343, "largest_force_left_eV_per_angstrom": 0.089, "dopants": {"Ag": {"effective_coordination_number": 2.85, "oxygen_bond_angstrom": 2.246, "share_of_its_oxygens_on_Si": 0.44, "share_of_its_oxygens_on_Hf": 0.67}, "Ba": {"effective_coordination_number": 5.16, "oxygen_bond_angstrom": 2.715, "share_of_its_oxygens_on_Si": 0.24, "share_of_its_oxygens_on_Hf": 0.76}}, "Si_O_Si_bridges": 45, "oxygens_on_one_Si": 6, "O_O_bonds": 0}, "structure_from_the_learned_potentials": {"cell_angstrom": [10.5, 10.5, 29.0], "elements": "Si Si O O Si O Si O Si Si O O O O O O Si O O Si O O Si O O O O O Si O O O O Si O O Si Si O O Si O Si Si O O Si Si O O O O O O Si O O O O O O O Si O O Si O Si Si O O Si O O O Hf Hf O Hf Hf O Hf Hf O O O O O O Hf O O O O O O O O O Hf Hf O O O Hf Hf O O O Hf O O O O Hf O Hf O O Hf Hf O Hf Hf Hf Hf O O O O O Hf O Hf O O O O O Hf O O O Hf O O O Ba Ag Ag Ba Ag O Ba Ag Ba O O", "tags": "10101111000111100010000110110000000110011110001110101001110001100001000111221222111212212211122122212112111212222121112212112121112222112121112211111111111111", "positions_angstrom": [[0.413, 1.502, 13.912], [3.743, 7.962, 6.111], [0.397, 7.462, 12.683], [6.683, 7.696, 8.006], [9.727, 6.672, 11.927], [1.337, 7.935, 9.397], [3.274, 0.624, 11.598], [2.735, 5.671, 9.202], [7.82, 4.75, 7.164], [2.595, 2.684, 7.44], [5.491, 1.182, 6.277], [0.356, 1.135, 10.614], [8.206, 7.039, 12.4], [2.691, 2.089, 11.932], [6.172, 10.112, 10.514], [7.615, 5.301, 8.682], [2.109, 6.927, 8.42], [10.08, 1.79, 8.276], [6.999, 10.406, 13.16], [6.416, 6.373, 8.89], [4.412, 10.348, 8.239], [3.906, 3.559, 7.759], [4.159, 0.345, 6.703], [5.936, 5.835, 13.124], [4.408, 10.387, 12.529], [9.396, 4.462, 7.0], [4.5, 3.502, 13.024], [4.095, 1.06, 10.298], [6.806, 7.455, 6.394], [1.114, 6.364, 7.288], [6.284, 1.548, 8.773], [2.072, 2.208, 8.876], [2.573, 7.153, 5.258], [4.028, 4.717, 8.88], [5.128, 5.672, 8.227], [0.334, 3.59, 10.316], [10.211, 8.099, 9.515], [6.64, 1.864, 7.208], [7.368, 5.939, 6.138], [2.879, 8.051, 14.884], [0.576, 3.974, 11.89], [2.14, 4.539, 12.039], [0.43, 10.318, 11.494], [9.496, 8.738, 6.466], [3.752, 9.564, 5.81], [1.523, 3.654, 6.767], [3.489, 3.553, 11.814], [0.568, 2.214, 9.483], [4.179, 4.016, 10.374], [0.493, 5.216, 5.071], [6.29, 6.572, 10.481], [6.892, 3.44, 6.931], [0.307, 2.818, 12.987], [9.544, 8.254, 8.027], [1.056, 6.641, 5.696], [9.671, 6.793, 10.281], [10.04, 9.292, 10.612], [10.419, 0.211, 12.991], [3.296, 7.754, 7.675], [2.926, 1.389, 6.549], [8.011, 1.134, 6.81], [2.069, 10.006, 11.556], [6.614, 6.811, 12.097], [10.473, 7.84, 5.513], [5.292, 7.533, 5.778], [9.605, 1.288, 6.782], [10.063, 10.273, 6.401], [5.301, 0.47, 9.44], [0.107, 3.94, 6.063], [7.954, 8.522, 5.924], [10.096, 2.412, 5.674], [5.931, 9.835, 12.114], [1.88, 1.112, 14.524], [6.89, 7.438, 18.472], [1.858, 4.049, 22.112], [8.578, 0.548, 23.494], [9.292, 9.428, 17.339], [4.576, 7.554, 21.919], [3.331, 0.55, 23.504], [5.992, 2.3, 22.394], [9.802, 7.696, 18.473], [4.113, 8.972, 16.08], [8.899, 2.354, 16.954], [9.828, 4.053, 21.908], [0.468, 2.472, 20.21], [9.827, 0.551, 21.912], [4.627, 2.304, 23.87], [8.022, 0.492, 16.641], [4.577, 0.554, 21.916], [0.744, 5.8, 22.394], [1.85, 2.62, 17.25], [5.812, 8.389, 15.126], [0.52, 9.422, 16.381], [9.826, 7.552, 21.909], [1.857, 7.552, 22.114], [2.982, 8.055, 19.544], [9.875, 2.303, 23.868], [7.435, 9.301, 23.918], [7.434, 5.796, 23.923], [7.028, 9.911, 15.117], [5.992, 9.3, 22.396], [8.466, 2.264, 19.2], [0.689, 5.577, 20.222], [2.184, 2.301, 23.929], [8.115, 7.722, 19.869], [9.759, 0.706, 19.848], [4.546, 7.66, 17.462], [2.185, 9.301, 23.928], [0.649, 9.442, 20.237], [3.329, 7.551, 23.506], [7.106, 0.55, 22.102], [4.577, 4.058, 21.918], [1.857, 0.551, 22.116], [3.101, 3.451, 19.563], [0.744, 2.3, 22.398], [8.528, 9.742, 19.308], [4.945, 7.614, 19.502], [9.966, 3.976, 18.012], [9.876, 9.297, 23.868], [8.58, 7.547, 23.495], [9.246, 4.026, 19.916], [7.433, 2.298, 23.917], [1.457, 0.786, 16.502], [1.134, 7.402, 19.42], [0.743, 9.3, 22.397], [1.489, 4.03, 18.566], [7.107, 4.051, 22.104], [5.325, 0.304, 15.794], [5.525, 5.842, 20.274], [5.392, 4.24, 17.751], [7.103, 7.548, 22.11], [3.329, 4.05, 23.505], [9.876, 5.798, 23.865], [8.58, 4.048, 23.493], [8.322, 5.714, 20.033], [10.114, 1.728, 15.329], [4.626, 5.801, 23.88], [6.022, 9.043, 20.307], [2.184, 5.801, 23.925], [4.975, 3.955, 19.716], [10.358, 0.8, 17.919], [5.771, 2.319, 20.295], [4.628, 9.303, 23.874], [5.99, 5.798, 22.401], [7.719, 3.462, 15.943], [5.789, 8.239, 12.257], [1.66, 5.978, 17.854], [3.162, 7.298, 12.526], [3.697, 5.482, 17.32], [5.53, 2.287, 16.821], [0.535, 7.19, 15.306], [6.37, 3.767, 14.207], [9.99, 5.094, 12.275], [3.365, 0.626, 19.702], [4.252, 1.797, 14.447], [6.816, 6.223, 16.268], [3.048, 10.365, 17.176], [8.405, 8.496, 15.82]]}, "structure_after_r2SCAN": {"cell_angstrom": [10.5, 10.5, 29.0], "elements": "Si Si O O Si O Si O Si Si O O O O O O Si O O Si O O Si O O O O O Si O O O O Si O O Si Si O O Si O Si Si O O Si Si O O O O O O Si O O O O O O O Si O O Si O Si Si O O Si O O O Hf Hf O Hf Hf O Hf Hf O O O O O O Hf O O O O O O O O O Hf Hf O O O Hf Hf O O O Hf O O O O Hf O Hf O O Hf Hf O Hf Hf Hf Hf O O O O O Hf O Hf O O O O O Hf O O O Hf O O O Ba Ag Ag Ba Ag O Ba Ag Ba O O", "tags": "10101111000111100010000110110000000110011110001110101001110001100001000111221222111212212211122122212112111212222121112212112121112222112121112211111111111111", "positions_angstrom": [[0.16, 1.608, 13.788], [3.743, 7.962, 6.111], [0.314, 7.511, 12.606], [6.683, 7.696, 8.006], [9.62, 6.755, 11.87], [1.339, 7.927, 9.407], [3.21, 0.71, 11.571], [2.727, 5.659, 9.169], [7.82, 4.75, 7.164], [2.595, 2.684, 7.44], [5.491, 1.182, 6.277], [0.332, 1.252, 10.622], [8.136, 7.228, 12.336], [2.681, 2.186, 11.935], [6.104, 10.135, 10.492], [7.615, 5.301, 8.682], [2.109, 6.927, 8.42], [10.08, 1.79, 8.276], [6.88, 10.514, 13.087], [6.416, 6.373, 8.89], [4.412, 10.348, 8.239], [3.906, 3.559, 7.759], [4.159, 0.345, 6.703], [5.976, 5.95, 13.186], [4.313, 10.44, 12.492], [9.396, 4.462, 7.0], [4.156, 3.934, 13.107], [4.042, 1.121, 10.265], [6.806, 7.455, 6.394], [1.114, 6.364, 7.288], [6.284, 1.548, 8.773], [2.072, 2.208, 8.876], [2.573, 7.153, 5.258], [4.028, 4.717, 8.88], [5.128, 5.672, 8.227], [0.209, 3.685, 10.168], [10.213, 8.137, 9.5], [6.64, 1.864, 7.208], [7.368, 5.939, 6.138], [2.509, 8.242, 14.758], [0.389, 4.07, 11.752], [1.937, 4.641, 11.868], [0.357, 10.404, 11.45], [9.496, 8.738, 6.466], [3.752, 9.564, 5.81], [1.523, 3.654, 6.767], [3.323, 3.714, 11.792], [0.551, 2.275, 9.453], [4.144, 4.047, 10.384], [0.493, 5.216, 5.071], [6.268, 6.567, 10.477], [6.892, 3.44, 6.931], [0.137, 2.895, 12.822], [9.544, 8.254, 8.027], [1.056, 6.641, 5.696], [9.599, 6.858, 10.231], [10.028, 9.385, 10.512], [10.23, 0.276, 12.897], [3.296, 7.754, 7.675], [2.926, 1.389, 6.549], [8.011, 1.134, 6.81], [1.99, 10.105, 11.536], [6.556, 6.897, 12.082], [10.473, 7.84, 5.513], [5.292, 7.533, 5.778], [9.605, 1.288, 6.782], [10.063, 10.273, 6.401], [5.26, 0.511, 9.44], [0.107, 3.94, 6.063], [7.954, 8.522, 5.924], [10.096, 2.412, 5.674], [5.822, 9.878, 12.08], [1.612, 1.24, 14.433], [6.422, 7.649, 18.3], [1.331, 4.262, 21.929], [8.05, 0.761, 23.311], [8.926, 9.621, 17.206], [4.049, 7.766, 21.736], [2.804, 0.763, 23.321], [5.465, 2.512, 22.211], [9.356, 7.894, 18.327], [3.737, 9.201, 15.927], [8.587, 2.557, 16.799], [9.301, 4.265, 21.725], [-0.026, 2.684, 20.048], [9.3, 0.764, 21.729], [4.1, 2.516, 23.687], [7.681, 0.702, 16.496], [4.05, 0.766, 21.733], [0.217, 6.013, 22.211], [1.345, 2.853, 17.076], [5.416, 8.603, 14.964], [0.166, 9.603, 16.272], [9.299, 7.764, 21.726], [1.33, 7.765, 21.931], [2.51, 8.304, 19.348], [9.348, 2.515, 23.685], [6.908, 9.514, 23.735], [6.907, 6.009, 23.74], [6.68, 10.099, 15.042], [5.465, 9.513, 22.213], [8.015, 2.494, 18.968], [0.203, 5.775, 20.034], [1.657, 2.513, 23.746], [7.623, 7.949, 19.705], [9.248, 0.949, 19.679], [4.091, 7.872, 17.29], [1.658, 9.514, 23.746], [0.158, 9.636, 20.068], [2.802, 7.763, 23.323], [6.579, 0.763, 21.919], [4.05, 4.27, 21.735], [1.33, 0.763, 21.933], [2.624, 3.66, 19.386], [0.217, 2.512, 22.214], [8.073, 9.947, 19.132], [4.471, 7.832, 19.317], [9.537, 4.224, 17.824], [9.349, 9.509, 23.685], [8.054, 7.759, 23.312], [8.79, 4.273, 19.718], [6.906, 2.51, 23.734], [1.084, 0.977, 16.394], [0.666, 7.652, 19.303], [0.216, 9.512, 22.214], [1.046, 4.299, 18.383], [6.58, 4.263, 21.921], [4.985, 0.514, 15.693], [5.021, 6.058, 20.089], [4.948, 4.446, 17.569], [6.576, 7.761, 21.927], [2.802, 4.263, 23.322], [9.348, 6.01, 23.682], [8.053, 4.26, 23.31], [7.841, 5.932, 19.845], [9.799, 1.87, 15.147], [4.099, 6.014, 23.697], [5.532, 9.261, 20.129], [1.656, 6.014, 23.742], [4.492, 4.169, 19.527], [9.978, 0.982, 17.797], [5.273, 2.529, 20.104], [4.101, 9.515, 23.692], [5.462, 6.01, 22.218], [7.423, 3.664, 15.8], [5.67, 8.285, 12.182], [1.226, 6.232, 17.679], [3.021, 7.399, 12.531], [3.248, 5.698, 17.126], [5.158, 2.448, 16.776], [0.182, 7.342, 15.247], [6.084, 3.776, 14.129], [9.79, 5.161, 12.169], [2.865, 0.865, 19.549], [3.855, 2.08, 14.434], [6.419, 6.394, 16.059], [2.694, 10.603, 17.043], [8.031, 8.675, 15.705]]}, "run_times": ["melt and quench of 2 cells with the learned potential PET-MAD, 64 runs (158 atoms): 1,926 to 5,491 s each on 4 vCPUs (AMD EPYC, Intel Xeon).", "r²SCAN relaxation, 122 runs (158 atoms): 113 to 1,238 s each on 16 vCPUs (AMD EPYC, Intel Xeon).", "HSE06 single point, 3 runs (158 atoms): 436 to 869 s each on 16 vCPUs (AMD EPYC, Intel Xeon)."]}